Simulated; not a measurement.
{"formula": "Ba3Bi2ZnO9", "space_group": "P-3m1", "property": "band gap", "method": {"name": "HSE06, without phonons or spin–orbit coupling, but for the values that name the coupling", "program": "dft", "known_error": "In our tests HSE06 closed several narrow gaps, of up to 0.3 eV, and an optical one of 0.75 eV. A zero can also be false where the real crystal has a lower symmetry."}, "notes": ["The calculation keeps the crystal's symmetry, so it could miss a gap that needs orbitals or charges to order, or atoms to pair."], "caution": "The crystal's structure or ground state is in some doubt; see the notes after the results.", "values": {"band_gap_eV": 0.0, "band_gap_with_spin_orbit_eV": 0.0}, "structure": {"cell": {"a": 5.933, "c": 7.294}, "sites": [["Ba", "1a", 0, 0, 0], ["Ba", "2d", "1/3", "2/3", 0.3424], ["Bi", "2d", "1/3", "2/3", 0.8221], ["Zn", "1b", 0, 0, 0.5], ["O", "3e", 0.5, 0, 0], ["O", "6i", 0.1652, 0.8348, 0.6676]], "relaxed_in": "r²SCAN", "starting_structure": "a calculated one, made by putting other elements into a structure from the Materials Project or the Crystallography Open Database and relaxing it with the learned potential PET-OMat"}, "ground_state": {"method": "r²SCAN", "program": "dft", "energy_above_hull_meV_per_atom": 0, "band_gap_eV": 0.0, "band_gap_with_spin_orbit_eV": 0.0, "magnetic_order": "none"}, "notes_on_the_results": {"notes": ["The valence and conduction bands overlap, by at least 0.22 eV.", "When HSE06 is made self-consistent with spin–orbit coupling, any gap is still under 0.05 eV.", "The remaining notes are on the crystal's structure and ground state.", "The ground state's bands, in r²SCAN, touch or overlap only slightly, and that functional can close a real gap.", "Spin–orbit coupling takes the ground state's density of states at the Fermi level from 0.09 to 0.07 per eV per atom."]}, "run_times": {"this_property": ["HSE06 single point with band energies (15 atoms, 100 k-points, bands at 5 k-points): 2.4 min on 16 vCPUs (AMD EPYC).", "HSE06+SOC single point (15 atoms, 100 k-points): 8.1 min on 16 vCPUs (AMD EPYC).", "Together these used 2.8 vCPU-hours."]}}